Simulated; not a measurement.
{"material": "amorphous SiO₂/largely crystalline HfO₂ with an oxide layer of 50% Ga and 50% Sr", "family": "dipole layers between amorphous silica and largely crystalline hafnia", "design": {"dopant": "Sr", "codopant": "Ga", "share": 50}, "added_cations_1e14_per_cm2": {"Ga": 3.63, "Sr": 3.63}, "method": "Learned potentials made this structure. NEP89 quenched the two films, and PET-MAD relaxed them, and then, with every mass set to 25 u, melted the middle of the stack at 5000 K, held it at 3200 K for 4.5 ps, cooled it to 1400 K in 9 ps and then to 100 K, and relaxed it. r²SCAN at 500 eV (PAW, Γ point, dipole correction) then relaxed it for up to 12 steps, towards 0.12 eV/Å. Atoms tagged 0 stayed where the potentials put them, and those tagged 2 moved as one body. The undoped stacks' and crystalline oxides' values were calculated beforehand in the DFT code, with the same PAW files. A threshold shift is the vacuum step of a blank, which is the same stack with a layer of HfO₂, less this stack's.", "check_against_measurements": "This method missed its check: for six elements, differences between mean shifts were 0.32 V off, where 0.25 was allowed and predicting no change gives 0.44. That supports a large change's direction, and not its size. The other quantities are unchecked. No measured shift was compared for Ga. Measured with Sr alone, in other stacks: the most negative of five caps of unknown dose (Kirsch et al., Applied Physics Letters, 2008), whose shifts were 0.25 to 0.6 V in size (Sivasubramani et al., VLSI Symposium 2007).", "limits": "There is no silicon channel, gate metal or fixed charge, and the layer was put at the interface by hand. The potentials have no explicit long-range electrostatics. PET-MAD's energies favour large dipoles more than r²SCAN's do, so it probably exaggerates differences between layers. The slab's free faces can set its gap. The melt's height is fixed by an assumed volume for each oxide, which the added thickness mostly repeats.", "note": "This is one small glass. Its step scatters from glass to glass by 0.6 to 1.2 V, depending on the layer, so only the mean of many is a prediction. A state's shares are as the DFT code divides it among the atoms, and another division would give other shares.", "zero_of_the_shifts": "The blank only adds HfO₂ to HfO₂, which should shift nothing, yet its vacuum step lies 0.26 ± 0.05 V from that of the stack with no layer, for an unknown cause. So the zero of these shifts is unsure by about that much, and those from the blank were mostly more negative than the measured ones.", "threshold_shift_of_all_cells_V": {"mean": -0.615, "standard_error": 0.08, "cells": 128, "mean_from_the_stack_with_no_layer": -0.35}, "r2SCAN": {"vacuum_step_hafnia_less_silica_eV": 0.494, "slab_gap_eV": 3.268, "highest_filled_state_shares": {"O": 0.94, "Si": 0.0, "Hf": 0.05, "Ga": 0.0, "Sr": 0.0}, "lowest_empty_state_shares": {"O": 0.71, "Si": 0.28, "Hf": 0.0, "Ga": 0.0, "Sr": 0.01}, "threshold_shift_V": -1.639, "largest_force_left_eV_per_angstrom": 0.047, "dopants": {"Ga": {"effective_coordination_number": 4.08, "oxygen_bond_angstrom": 1.85, "share_of_its_oxygens_on_Si": 0.29, "share_of_its_oxygens_on_Hf": 0.64}, "Sr": {"effective_coordination_number": 5.42, "oxygen_bond_angstrom": 2.54, "share_of_its_oxygens_on_Si": 0.57, "share_of_its_oxygens_on_Hf": 0.48}}, "Si_O_Si_bridges": 42, "oxygens_on_one_Si": 11, "O_O_bonds": 0}, "structure_from_the_learned_potentials": {"cell_angstrom": [10.5, 10.5, 29.0], "elements": "O O O O O O O O O Si O O Si Si O Si Si Si O O O O O O O Si O O O O O Si O O O O O O O O O O Si Si Si O Si O O O Si O O O Si Si O O Si Si Si O Si O Si Si O O Si O Si Si O Hf O O Hf Hf Hf O O Hf Hf O O O O Hf O O O O Hf Hf Hf Hf Hf O O O O Hf Hf O O O Hf O Hf O O O Hf Hf O O Hf O O Hf O Hf O O O Hf Hf O O O O O O Hf O O O O O O O O O O O Ga O Ga O O Sr Sr Ga O O O O Sr Sr Ga O O", "tags": "011011101101010001010010001001110010000111001101111111010001000001001111211122121221111211221111112221122222122211212222221212211111221222121111111111111111111111", "positions_angstrom": [[2.528, 2.356, 7.903], [2.694, 7.986, 10.94], [8.966, 0.177, 10.731], [9.384, 2.866, 5.63], [2.162, 0.162, 13.811], [9.353, 5.442, 9.974], [10.251, 6.343, 12.383], [5.701, 1.542, 8.288], [4.213, 2.304, 10.446], [2.749, 6.774, 9.803], [9.777, 0.232, 5.9], [2.502, 5.425, 10.496], [1.121, 2.605, 8.677], [6.419, 9.841, 13.69], [4.651, 5.591, 5.361], [5.046, 5.304, 8.515], [5.757, 1.38, 6.676], [9.88, 9.596, 9.912], [10.267, 6.33, 7.716], [7.241, 10.213, 15.051], [6.161, 8.542, 8.018], [0.676, 4.146, 8.521], [5.285, 6.209, 12.364], [8.3, 8.687, 6.349], [2.06, 7.514, 8.501], [2.782, 2.344, 6.285], [1.476, 2.174, 10.187], [6.246, 7.569, 5.575], [6.214, 5.723, 7.483], [9.598, 8.088, 10.479], [1.025, 9.774, 9.892], [9.284, 6.627, 11.11], [2.756, 3.814, 5.597], [6.211, 10.37, 6.201], [6.892, 2.051, 10.552], [10.495, 1.789, 7.836], [9.468, 9.701, 8.355], [2.093, 6.323, 6.192], [4.251, 1.66, 6.062], [3.903, 9.359, 9.239], [8.46, 2.107, 12.623], [5.968, 8.298, 10.707], [6.706, 8.83, 6.521], [8.045, 3.649, 6.217], [2.581, 9.497, 10.288], [4.902, 9.951, 14.264], [3.29, 5.213, 6.179], [9.845, 6.977, 14.999], [6.76, 0.132, 12.313], [4.494, 6.771, 9.239], [2.135, 1.731, 13.964], [5.64, 4.1, 9.402], [6.742, 8.262, 13.293], [5.537, 6.514, 17.825], [1.117, 7.121, 7.23], [2.801, 1.823, 11.078], [1.428, 1.684, 5.636], [7.371, 4.934, 5.389], [9.78, 4.975, 8.482], [7.857, 1.102, 11.577], [6.162, 5.963, 5.878], [6.855, 2.518, 6.24], [9.676, 9.382, 6.784], [8.59, 4.231, 7.657], [10.389, 1.69, 6.204], [5.203, 8.382, 9.302], [3.717, 4.89, 7.709], [0.492, 8.458, 6.539], [6.352, 7.323, 12.012], [7.731, 6.525, 11.595], [5.607, 2.443, 9.647], [10.046, 5.725, 13.945], [3.586, 9.14, 23.639], [1.578, 3.851, 15.762], [10.246, 3.169, 19.393], [3.519, 4.818, 16.028], [1.837, 2.739, 23.209], [1.837, 7.988, 23.207], [1.467, 7.468, 19.514], [7.088, 6.699, 23.576], [5.107, 3.923, 17.933], [3.586, 5.324, 22.109], [5.337, 7.987, 23.208], [1.949, 4.165, 17.914], [3.138, 2.435, 15.084], [5.943, 9.144, 17.431], [6.945, 2.353, 19.154], [0.09, 0.074, 22.108], [10.472, 8.214, 20.398], [10.259, 3.95, 16.483], [0.084, 3.89, 23.633], [5.336, 9.454, 21.82], [1.883, 3.08, 19.609], [5.379, 3.179, 19.842], [3.772, 5.446, 18.009], [0.171, 10.376, 17.778], [4.844, 3.095, 16.069], [7.069, 7.668, 19.624], [0.088, 6.7, 23.575], [3.588, 1.45, 23.582], [1.837, 4.204, 21.817], [5.244, 8.344, 19.073], [3.269, 0.363, 18.272], [8.839, 9.458, 21.816], [1.839, 1.477, 21.628], [8.84, 6.729, 21.621], [8.837, 2.737, 23.202], [0.088, 9.142, 23.633], [8.752, 1.677, 19.42], [7.084, 3.888, 23.629], [5.334, 1.475, 21.622], [7.088, 1.448, 23.572], [8.715, 8.845, 19.773], [10.221, 4.949, 18.195], [5.337, 6.726, 21.624], [9.208, 1.253, 17.519], [5.335, 2.738, 23.203], [8.836, 4.207, 21.814], [8.842, 1.478, 21.62], [0.086, 5.323, 22.107], [1.839, 6.726, 21.624], [7.087, 0.072, 22.107], [10.132, 0.163, 19.84], [3.587, 3.891, 23.635], [3.5, 9.819, 16.54], [7.086, 5.324, 22.107], [3.587, 0.073, 22.113], [0.534, 5.563, 19.939], [3.648, 2.067, 19.505], [6.763, 4.818, 20.069], [0.955, 6.662, 17.578], [1.58, 1.479, 18.168], [1.84, 9.452, 21.816], [8.838, 7.99, 23.204], [7.439, 10.42, 20.014], [3.587, 6.699, 23.579], [0.087, 1.449, 23.579], [5.334, 4.205, 21.813], [4.121, 9.897, 19.762], [7.087, 9.14, 23.632], [4.913, 1.326, 17.011], [3.535, 4.612, 19.942], [6.312, 3.208, 14.887], [3.491, 7.215, 19.072], [0.711, 9.455, 16.019], [7.036, 5.971, 18.762], [8.538, 5.888, 17.803], [0.816, 7.575, 15.95], [2.57, 2.441, 12.544], [1.066, 5.15, 14.315], [8.769, 2.337, 15.126], [2.882, 6.212, 12.966], [5.35, 10.256, 16.084], [9.268, 8.896, 17.875], [0.772, 2.33, 14.602], [2.301, 7.671, 14.83], [8.837, 4.716, 13.979], [6.964, 4.119, 12.704], [7.85, 7.967, 16.169], [2.454, 9.47, 15.105], [2.978, 0.22, 11.219], [1.775, 9.354, 18.61]]}, "structure_after_r2SCAN": {"cell_angstrom": [10.5, 10.5, 29.0], "elements": "O O O O O O O O O Si O O Si Si O Si Si Si O O O O O O O Si O O O O O Si O O O O O O O O O O Si Si Si O Si O O O Si O O O Si Si O O Si Si Si O Si O Si Si O O Si O Si Si O Hf O O Hf Hf Hf O O Hf Hf O O O O Hf O O O O Hf Hf Hf Hf Hf O O O O Hf Hf O O O Hf O Hf O O O Hf Hf O O Hf O O Hf O Hf O O O Hf Hf O O O O O O Hf O O O O O O O O O O O Ga O Ga O O Sr Sr Ga O O O O Sr Sr Ga O O", "tags": "011011101101010001010010001001110010000111001101111111010001000001001111211122121221111211221111112221122222122211212222221212211111221222121111111111111111111111", "positions_angstrom": [[2.528, 2.356, 7.903], [2.733, 8.024, 10.923], [9.065, 0.246, 10.676], [9.384, 2.866, 5.63], [2.075, 0.228, 13.557], [9.318, 5.452, 9.947], [10.257, 6.392, 12.286], [5.701, 1.542, 8.288], [4.234, 2.363, 10.396], [2.752, 6.794, 9.819], [9.777, 0.232, 5.9], [2.531, 5.432, 10.489], [1.121, 2.605, 8.677], [6.419, 9.926, 13.549], [4.651, 5.591, 5.361], [5.046, 5.304, 8.515], [5.757, 1.38, 6.676], [9.932, 9.624, 9.892], [10.267, 6.33, 7.716], [7.199, 10.326, 14.914], [6.161, 8.542, 8.018], [0.676, 4.146, 8.521], [5.307, 6.226, 12.29], [8.3, 8.687, 6.349], [2.06, 7.514, 8.501], [2.782, 2.344, 6.285], [1.476, 2.163, 10.17], [6.246, 7.569, 5.575], [6.214, 5.723, 7.483], [9.636, 8.118, 10.419], [1.069, 9.798, 9.844], [9.279, 6.673, 11.048], [2.756, 3.814, 5.597], [6.211, 10.37, 6.201], [6.949, 2.089, 10.474], [10.495, 1.789, 7.836], [9.468, 9.701, 8.355], [2.093, 6.323, 6.192], [4.251, 1.66, 6.062], [3.891, 9.362, 9.156], [8.52, 2.187, 12.51], [5.928, 8.357, 10.686], [6.706, 8.83, 6.521], [8.045, 3.649, 6.217], [2.616, 9.521, 10.251], [4.884, 10.104, 14.012], [3.29, 5.213, 6.179], [9.762, 7.058, 14.836], [6.856, 0.145, 12.165], [4.498, 6.778, 9.219], [2.082, 1.781, 13.832], [5.68, 4.118, 9.386], [6.714, 8.316, 13.24], [5.516, 6.668, 17.538], [1.117, 7.121, 7.23], [2.834, 1.857, 11.029], [1.428, 1.684, 5.636], [7.371, 4.934, 5.389], [9.78, 4.975, 8.482], [7.937, 1.153, 11.495], [6.162, 5.963, 5.878], [6.855, 2.518, 6.24], [9.676, 9.382, 6.784], [8.59, 4.231, 7.657], [10.389, 1.69, 6.204], [5.184, 8.391, 9.281], [3.717, 4.89, 7.709], [0.492, 8.458, 6.539], [6.346, 7.372, 11.969], [7.723, 6.618, 11.502], [5.636, 2.466, 9.626], [10.005, 5.784, 13.833], [3.588, 9.283, 23.339], [1.53, 3.879, 15.622], [10.237, 3.294, 19.143], [3.478, 4.911, 15.722], [1.839, 2.883, 22.908], [1.839, 8.132, 22.906], [1.459, 7.614, 19.254], [7.091, 6.842, 23.275], [5.089, 4.078, 17.651], [3.588, 5.468, 21.808], [5.339, 8.131, 22.907], [1.927, 4.314, 17.672], [3.08, 2.442, 14.966], [5.816, 9.291, 17.243], [6.933, 2.501, 18.869], [0.092, 0.218, 21.808], [10.48, 8.361, 20.14], [10.204, 4.027, 16.295], [0.087, 4.033, 23.332], [5.338, 9.598, 21.519], [1.868, 3.234, 19.371], [5.367, 3.314, 19.565], [3.754, 5.597, 17.727], [0.146, 10.506, 17.499], [4.806, 3.196, 15.833], [7.07, 7.797, 19.332], [0.09, 6.844, 23.275], [3.59, 1.593, 23.281], [1.84, 4.347, 21.517], [5.205, 8.488, 18.906], [3.234, 0.508, 18.018], [8.841, 9.602, 21.515], [1.841, 1.62, 21.327], [8.842, 6.873, 21.321], [8.839, 2.881, 22.901], [0.09, 9.285, 23.333], [8.729, 1.805, 19.139], [7.086, 4.032, 23.328], [5.336, 1.619, 21.321], [7.09, 1.592, 23.272], [8.717, 8.964, 19.505], [10.177, 5.086, 17.961], [5.339, 6.87, 21.323], [9.176, 1.372, 17.247], [5.337, 2.882, 22.902], [8.838, 4.35, 21.514], [8.844, 1.622, 21.319], [0.088, 5.467, 21.806], [1.842, 6.869, 21.323], [7.089, 0.215, 21.806], [10.112, 0.286, 19.538], [3.589, 4.034, 23.334], [3.432, 10.009, 16.249], [7.088, 5.467, 21.806], [3.589, 0.216, 21.812], [0.526, 5.692, 19.677], [3.62, 2.223, 19.22], [6.761, 4.946, 19.777], [0.92, 6.777, 17.346], [1.557, 1.625, 17.856], [1.842, 9.596, 21.515], [8.84, 8.134, 22.903], [7.432, 10.546, 19.717], [3.589, 6.842, 23.278], [0.089, 1.592, 23.278], [5.336, 4.348, 21.512], [4.043, 10.048, 19.539], [7.09, 9.283, 23.332], [4.908, 1.459, 16.804], [3.54, 4.775, 19.655], [6.244, 3.278, 14.619], [3.481, 7.357, 18.806], [0.639, 9.57, 15.73], [6.992, 6.106, 18.48], [8.5, 6.012, 17.528], [0.731, 7.695, 15.744], [2.603, 2.534, 12.458], [1.008, 5.198, 14.196], [8.715, 2.432, 14.995], [2.957, 6.127, 13.029], [5.287, 10.392, 15.864], [9.255, 9.001, 17.603], [0.712, 2.374, 14.438], [2.246, 7.747, 14.645], [8.786, 4.788, 13.83], [6.98, 4.169, 12.516], [7.735, 8.042, 16.012], [2.374, 9.551, 14.868], [3.06, 0.26, 11.131], [1.75, 9.484, 18.312]]}, "run_times": ["melt and quench of 2 cells with the learned potential PET-MAD, 64 runs (162 atoms): 2,303 to 5,479 s each on 4 vCPUs (AMD EPYC, Intel Xeon).", "r²SCAN relaxation, 128 runs (162 atoms): 106 to 926 s each on 16 vCPUs (AMD EPYC, Intel Xeon).", "HSE06 single point, 4 runs (162 atoms): 407 to 569 s each on 16 vCPUs (AMD EPYC)."]}